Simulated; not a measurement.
{"formula": "Mg2MnGaN4", "space_group": "Pmn2_1", "property": "relaxed structure and formation energy", "method": {"name": "r²SCAN", "program": "dft", "known_error": "On compounds other than oxides and halides in our tests, it missed measured formation enthalpies by 0.06 eV per atom and volumes by 1.6% on average. Its competing phases and elements may have used any of our builds. Put on one zero, their energies agreed within 0.13 meV per atom in nine of ten, but about one magnetic run in fifty ended in another state."}, "notes": ["A learned potential took the relaxation's first steps, and DFT finished it. No distortion of lower symmetry was looked for, except any that an order of spins or orbitals brings, so the crystal may be unstable against one.", "The hull is built from a list of measured and predicted phases of these elements, in the same method. Most of those were relaxed by a learned potential and then loosely by DFT, which in a few left the potential's cell as it was.", "In our tests the cohesive energies of 22 transition metals missed by 0.4 eV per atom on average, and a compound carries its elements' errors in proportion.", "A label such as N1 counts that element's sites, in the structure's order.", "Our list of phases has no other structure of this formula, so none was compared.", "r²SCAN can choose the wrong magnetic order, or give one to a crystal that really has none."], "caution": "Some of these results are doubtful; see the notes after them.", "structure": {"cell": {"a": 6.372, "b": 5.7, "c": 5.14}, "sites": [["Mg", "4b", 0.2486, 0.1726, 0], ["Mn", "2a", 0, 0.6675, 0.0063], ["Ga", "2a", 0, 0.3468, 0.5048], ["N", "2a", 0, 0.3778, 0.8832], ["N", "2a", 0, 0.6539, 0.3491], ["N", "4b", 0.2375, 0.8174, 0.9087]], "relaxed_in": "r²SCAN", "before_relaxation": {"source": "a calculated one from the Alexandria database", "space_group": "Pmn2_1", "cell": {"a": 6.445, "b": 5.741, "c": 5.196}, "sites": [["Mg", "4b", 0.2488, 0.1733, 0], ["Mn", "2a", 0, 0.6684, 0.0052], ["Ga", "2a", 0, 0.346, 0.5042], ["N", "2a", 0, 0.3777, 0.8825], ["N", "2a", 0, 0.6538, 0.3477], ["N", "4b", 0.2375, 0.8179, 0.9078]]}}, "values": {"formation_energy_eV_per_atom": -0.648, "energy_above_hull_meV_per_atom": 135, "cohesive_energy_eV_per_atom": 4.23, "band_gap_eV": 0.52, "gap_is_direct": false, "least_direct_gap_eV": 0.81, "density_g_per_cm3": 4.08, "volume_Å3_per_atom": 11.67, "magnetic_order": "ferromagnetic", "kind_of_order_is_decided_in_this_method": true, "net_moment_μB_per_formula_unit": 2.0, "dimensions_of_bonding": 3, "is_polar": true, "nearest_neighbours_Å": {"Mn–N": 1.76, "Ga–N": 1.92, "Mg–N": 2.04}, "neighbours": {"Mg": "4 N at 2.04 to 2.10 Å [MgN₄ tetrahedron, angles 103 to 117°]", "Mn": "4 N (1 at 1.76, 1 at 1.77 and 2 at 1.81 Å) [MnN₄ tetrahedron, angles 107 to 114°]", "Ga": "4 N (1 at 1.92, 1 at 1.95 and 2 at 1.98 Å) [GaN₄ tetrahedron, angles 107 to 115°]", "N1": "1 Mn at 1.77 Å, 1 Ga at 1.95 Å and 2 Mg at 2.06 Å", "N2": "1 Mn at 1.76 Å, 1 Ga at 1.92 Å and 2 Mg at 2.04 Å", "N3": "1 Mn at 1.81 Å, 1 Ga at 1.98 Å and 2 Mg at 2.08 and 2.10 Å"}, "shortest_distances_of_other_pairs_Å": {"Mg–Mn": 3.14, "Mn–Ga": 3.15, "Mg–Ga": 3.16, "Mg–Mg": 3.17}, "lowest_mixture_of_other_formulas": [{"formula": "MgMnN2", "space_group": "R-3m", "share_of_atoms": 0.5, "formation_energy_eV_per_atom": -0.854, "structure_is_from": "the Materials Project"}, {"formula": "GaN", "space_group": "P6_3mc", "share_of_atoms": 0.25, "formation_energy_eV_per_atom": -0.653, "structure_is_from": "the Materials Project"}, {"formula": "Mg3N2", "space_group": "Ia-3", "share_of_atoms": 0.208, "formation_energy_eV_per_atom": -0.922, "structure_is_from": "the Materials Project"}, {"formula": "N2", "space_group": "Pa-3", "share_of_atoms": 0.042, "formation_energy_eV_per_atom": -0.016, "structure_is_from": "the Materials Project"}], "energy_above_that_mixture_meV_per_atom": 135}, "notes_on_the_results": {"notes": ["Through its 4 N, Mg shares corners with 4 Mg (Mg–N–Mg 101 to 104°), 4 Mn and 4 Ga. Through its 4 N, Mn shares corners with 8 Mg and 4 Ga. Through its 4 N, Ga shares corners with 8 Mg and 4 Mn.", "The formation energy is relative to hcp Mg, antiferromagnetic δ-Mn (lower in r²SCAN than its usual form), α-Ga and N₂ molecules.", "The gap depends on the magnetic order: on the k-points of the final runs in r²SCAN, an order with opposed spins at +1.1 meV per Mn has a gap about 0.7 eV wider than the given order's.", "The band gap is indirect, from Γ to the zone-boundary point k = (0.5, 0, 0). Both edges of the gap belong to the majority spin. The least direct gap within one spin lies at the zone-boundary point k = (0, 0.5, 0). Here k is in the reciprocal axes of the conventional cell.", "Without a U, the gap in r²SCAN of a compound with moments on an open d shell can be several times too narrow."]}, "run_times": {"relaxation_and_ground_state": ["The learned potential PET-OMat, first guess at the structure, which DFT may not use (16 atoms): 14 s on 4 vCPUs (Intel Xeon).", "r²SCAN single point, 6 runs (16 atoms): from 12 s (96 k-points, light settings) to 24 s (128 k-points, spin-polarised, light settings) on 4 vCPUs (AMD EPYC), summing to 1.9 min.", "r²SCAN single point, 13 runs (spin-polarised): from 7 s (16 atoms, 96 k-points, light settings) to 27 s (32 atoms, 120 k-points) on 16 vCPUs, summing to 3.1 min.", "r²SCAN relaxation (16 atoms, 96 k-points, spin-polarised, 5 steps): 14 s on 16 vCPUs (AMD EPYC).", "r²SCAN single point with band energies, 3 runs (16 atoms, 240 k-points, spin-polarised): from 15 s (bands at 20 k-points) to 30 s (bands at 144 k-points) on 16 vCPUs (AMD EPYC), summing to 65 s.", "Together these used 79 vCPU-minutes."]}}